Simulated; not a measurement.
{"property": "core-level binding energies and their shifts (XPS)", "surface": "bare Ir(111)", "species": "AlCl3 (aluminium trichloride), adsorbed whole. Its Al is bonded to 1 Ir of the surface; 2 of its Cl are each bonded to 1 Ir of the surface.", "structure_from": "r²SCAN+rVV10 in our DFT code relaxed it, after a search with a learned potential. It's the lowest structure found in which the adsorbate stays whole, and its reactions, which may lead lower, weren't searched for. In that functional it lies at -2.26 eV from the clean slab and the free adsorbate.", "series": ["Core levels after adsorption of the methylaluminium chlorides on bare Ir(111), changing the number of Cl", "Core levels after adsorption of compounds of Al on bare Ir(111), changing the ligands", "Core levels after adsorption of the compounds MCl3 on bare Ir(111), changing the central atom M", "Core levels after adsorption of AlCl3 on the close-packed faces of bare metals, changing the metal"], "slab": "The slab was cut from the bulk crystal, with 4 atomic layers. The lowest 2 are held at the bulk's places. Here its cell has 64 Ir, Al and 3 Cl in all, on 1.02 nm², which makes 0.98 of the added species per nm².", "definition": "A binding energy is the energy that takes one electron out of that atom's core shell, with the other electrons relaxed and the nuclei held, as in the main line of an X-ray photoelectron spectrum (XPS). It counts from the Fermi level. For a shift from a gas, the clean face's work function is added. A shift is this line less the other, so that a positive one is a higher binding energy. Its initial-state part is the change in the depth of the shell's Kohn–Sham level without a hole, and its final-state part is the rest, which is negative where the hole is better screened. Satellites, multiplets and vibrations are left out.", "method": "Plane-wave PAW DFT in VASP 6.6.1, in r²SCAN, RPBE and PBEsol, all on that one structure, with a cutoff of 450 eV, real-space projectors, Gaussian smearing of 0.15 eV, a shifted 3×3 mesh, and the Coulomb kernel cut off across the vacuum. The PAW files are Ir, Al_GW and Cl_GW. Each energy is the difference of two self-consistent total energies, with and without the hole (ΔSCF). The hole is spherical and has no spin, and the rest of the core is frozen. The runs have no spin. The electron goes to the Fermi level. Our own classical correction, for a charge and its mirror image with the calculated dipole, takes out the repulsion of the hole's periodic images. Charges are Bader's, from critic2, and count the hole's own. They're only a rough guide to a shift, since a hole makes its atom's basin swell, and the border between two atoms of one element moves easily. So a species' gain of Bader electrons overstates what the hole draws from the slab, most of all where its atom is bonded to the surface. A bond here is a distance within about 0.4 Å of the sum of two covalent radii.", "scale": "The calculation gives only differences, so each functional is made to match one measured line of each element, which no shift depends on: Al 2p3/2 at 72.7 eV from the Fermi level in aluminium (as given by Preobrajenski et al., 2021); Cl 2p3/2 at 207.39 eV in HCl gas (as given by Beach, 1985); Ir 4f7/2 at 60.8 eV from the Fermi level in iridium (as given by the X-Ray Data Booklet).", "known_errors": "Our lab check was on faces of metals, clean and with atoms or small molecules. r²SCAN missed 19 measured shifts of the substrate's own top atoms by 0.07 eV on average, or 20% of their mean size (RPBE by 0.06 eV and PBEsol by 0.06 eV), and by 0.1 at most, and had the right sign in 15 of the 15 of 0.2 eV or more. It missed 34 binding energies by 0.20 eV on average, or 0.05% (RPBE by 0.26 eV and PBEsol by 0.27 eV), and by 0.7 at most. In a change of those from one species or surface to another it missed by 0.29 eV, or 23% of the changes' mean size. That met our own marks. It had no case like this one, with such a species on this sort of substrate, so these values' errors may be larger. The scale of Al is set in a metallic crystal, and carries over to other materials less well. On such scales r²SCAN's binding energies of gases were off from measurements by -0.1 to +0.1 eV for Sn, -1.2 to -0.3 eV for Ti, -1.1 to -0.3 eV for Cr, +0.3 to +0.4 eV for Fe and +0.2 to +0.9 eV for Co (at most 0.3%), and no other element was tested. A distance between such a line and another element's has that error too, and shifts between like compounds should be surer. On the molecules by which we chose the PAW files, r²SCAN's shifts differed on average from those of all-electron PySCF, whose whole core relaxes, by 0.15 eV for Al (6%; 6 molecules; 0.09 eV in the final-state part alone) and 0.09 eV for Cl (3%; 7 molecules; 0.03 eV in the final-state part alone). No all-electron calculation has tested the frozen core of Ir. In tests on Al, Cu or Ru, a line moved by 0.02 eV on average and 0.07 at most with the holes twice as far apart, at the same coverage (6 holes, in PBEsol); by 0.01 eV on average and 0.02 at most with a finer k-mesh (6 holes, in PBEsol); by 0.04 eV on average and 0.14 at most with a cutoff of 600 eV and exact projectors (6 holes, in r²SCAN). At the top of a tall species the holes' distance moved one by 0.11 eV. No thicker slab of a metal was tested. No shift of a surface species from a free molecule was checked against measurements, and such a one also has the error of the face's vacuum level. The lines are for this coverage, and include the field of the species in the other cells. In three PBEsol tests outside metals, a quarter of the coverage moved a line by 0.14 to 0.37 eV, or 14 to 27% of the species' change to the vacuum level. A line also depends on its structure: bonds 0.02 Å shorter moved one molecule's Hf 4f by 0.22 eV.", "substrate": {"about": "Its own lines are of a hole in a supercell of 64 atoms of the bulk crystal, at the slab's calculated lattice. The scales' crystals have lattices of their own, so even a pure metal's line can differ a little from the one that sets its scale.", "binding_energy_eV": {"Ir 4f7/2": {"r²SCAN": 60.81, "RPBE": 60.81, "PBEsol": 60.81}}, "clean_face's_work_function_eV": {"r²SCAN": 5.56, "RPBE": 5.35, "PBEsol": 5.64}, "work_function_with_the_species_in_r²SCAN_eV": 5.89}, "lines": [{"line": "Al 2p3/2", "atom": "Al1", "which_is": "Al in AlCl3, bonded to 3 Cl, and to Ir of the surface", "atoms_like_it_with_itself": 1, "bond_lengths_ang": {"Cl": [2.1, 2.25, 2.25], "surface Ir": [2.43]}, "height_over_the_clean_face's_outermost_heavy_atom_ang": 2.3, "binding_energy_eV": {"r²SCAN": 73.53, "RPBE": 73.49, "PBEsol": 73.4}, "shifts": [{"from": "free AlCl3's Al bonded to 3 Cl", "eV": {"r²SCAN": -3.55, "RPBE": -3.55, "PBEsol": -3.36}, "initial-state_part_in_r²SCAN_eV": -0.74, "final-state_part_in_r²SCAN_eV": -2.81}], "in_r²SCAN": {"bader_charge_without_and_with_the_hole_e": [2.29, 1.93], "species'_gain_of_bader_electrons_with_the_hole": 1.11, "correction_for_the_hole's_images_already_included_eV": -0.02}}, {"line": "Cl 2p3/2", "atom": "Cl2", "which_is": "Cl in AlCl3, bonded to Al, and to Ir of the surface", "atoms_like_it_with_itself": 2, "bond_lengths_ang": {"Al": [2.25], "surface Ir": [2.46]}, "height_over_the_clean_face's_outermost_heavy_atom_ang": 2.5, "binding_energy_eV": {"r²SCAN": 198.44, "RPBE": 198.49, "PBEsol": 198.5}, "shifts": [{"from": "free AlCl3's Cl bonded to Al", "eV": {"r²SCAN": -2.43, "RPBE": -2.5, "PBEsol": -2.3}, "initial-state_part_in_r²SCAN_eV": 0.66, "final-state_part_in_r²SCAN_eV": -3.09}], "in_r²SCAN": {"bader_charge_without_and_with_the_hole_e": [-0.62, -0.06], "species'_gain_of_bader_electrons_with_the_hole": 0.52, "correction_for_the_hole's_images_already_included_eV": -0.03}}, {"line": "Cl 2p3/2", "atom": "Cl3", "which_is": "Cl in AlCl3, bonded to Al", "atoms_like_it_with_itself": 1, "bond_lengths_ang": {"Al": [2.1]}, "height_over_the_clean_face's_outermost_heavy_atom_ang": 4.0, "binding_energy_eV": {"r²SCAN": 198.15, "RPBE": 198.22, "PBEsol": 198.17}, "shifts": [{"from": "free AlCl3's Cl bonded to Al", "eV": {"r²SCAN": -2.72, "RPBE": -2.77, "PBEsol": -2.63}, "initial-state_part_in_r²SCAN_eV": -0.77, "final-state_part_in_r²SCAN_eV": -1.95}], "in_r²SCAN": {"bader_charge_without_and_with_the_hole_e": [-0.79, -0.02], "species'_gain_of_bader_electrons_with_the_hole": 0.48, "correction_for_the_hole's_images_already_included_eV": -0.19}}, {"line": "Ir 4f7/2", "atom": "Ir4", "which_is": "surface Ir bonded to 9 Ir, and to Al of the species", "atoms_like_it_with_itself": 1, "bond_lengths_ang": {"Ir": "2.68 to 2.78", "species Al": [2.43]}, "height_over_the_clean_face's_outermost_heavy_atom_ang": 0.0, "binding_energy_eV": {"r²SCAN": 60.33, "RPBE": 60.33, "PBEsol": 60.33}, "shifts": [{"from": "the substrate's own line", "eV": {"r²SCAN": -0.48, "RPBE": -0.47, "PBEsol": -0.48}, "initial-state_part_in_r²SCAN_eV": -0.62, "final-state_part_in_r²SCAN_eV": 0.14}], "in_r²SCAN": {"bader_charge_without_and_with_the_hole_e": [-0.66, -0.76], "correction_for_the_hole's_images_already_included_eV": 0.0}}, {"line": "Ir 4f7/2", "atom": "Ir5", "which_is": "surface Ir bonded to 9 Ir, and to Cl of the species", "atoms_like_it_with_itself": 2, "bond_lengths_ang": {"Ir": "2.70 to 2.79", "species Cl": [2.46]}, "height_over_the_clean_face's_outermost_heavy_atom_ang": 0.1, "binding_energy_eV": {"r²SCAN": 60.58, "RPBE": 60.58, "PBEsol": 60.59}, "shifts": [{"from": "the substrate's own line", "eV": {"r²SCAN": -0.23, "RPBE": -0.23, "PBEsol": -0.21}, "initial-state_part_in_r²SCAN_eV": -0.26, "final-state_part_in_r²SCAN_eV": 0.03}], "in_r²SCAN": {"bader_charge_without_and_with_the_hole_e": [0.05, -0.1], "correction_for_the_hole's_images_already_included_eV": 0.0}}], "agreement_of_the_functionals": {"shifts_whose_sign_they_agree_on": 5, "shifts_whose_sign_they_disagree_on": 0, "their_mean_span": "0.11 eV, or 6% of the shifts' mean size"}, "clean_face's_top_atoms'_binding_energies_in_r²SCAN_eV": ["Ir bonded to 9 Ir, 0.0 Å deep: 60.34", "Ir bonded to 12 Ir, 2.2 Å deep: 60.96"], "structure": {"about": "In Å, with z along the outward normal. The atoms with lines are numbered, and the rest of the species and the slab's nearest atoms follow.", "cell_ang": [[10.844, 0.0, 0.0], [-5.422, 9.391, 0.0], [0.0, 0.0, 21.0]], "atoms": ["Al1 0.00 0.00 0.00", "Cl2 -1.68 -1.48 0.20", "Cl3 0.01 1.30 1.64", "Ir4 -0.01 0.85 -2.28", "Ir5 -1.40 -1.56 -2.25", "Cl 1.66 -1.50 0.20", "Ir 1.39 -1.56 -2.25", "Ir -1.36 3.16 -2.33", "Ir 1.34 3.16 -2.33", "Ir -0.01 -0.75 -4.44", "Ir -1.36 -3.08 -4.47", "Ir -2.73 -3.91 -2.34", "Ir -4.10 -1.54 -2.34", "Ir -1.36 1.59 -4.51", "Ir 1.35 1.59 -4.51", "Ir -2.71 -0.76 -4.48", "Ir 2.72 0.84 -2.34", "Ir -2.74 0.84 -2.34", "Ir -0.01 -3.92 -2.33", "Ir -6.76 -1.54 -2.34"]}, "run_times": ["the ground state of a slab in VASP, in PBEsol and then RPBE and then r²SCAN (68 atoms): 1,614 s on 16 vCPUs (AMD EPYC).", "a core hole of a slab in VASP, in PBEsol and then RPBE and then r²SCAN, 5 runs (68 atoms): 1,669 to 2,791 s each on 16 vCPUs (AMD EPYC, Intel Xeon)."]}